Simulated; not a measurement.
{"material": "amorphous Zr₀.₆Hf₀.₄O₁.₂₂N₀.₅₂ on GaN", "family": "amorphous insulators on GaN and silicon carbide", "design": {"channel": "GaN", "host": "Zr", "guest": "Hf", "share": 0.4, "nitrogen": 0.3}, "what": "one periodic stack of amorphous Zr₀.₆Hf₀.₄O₁.₂₂N₀.₅₂ and GaN(0001), with two interfaces", "formula": "Ga120Hf16Zr24H18N144O53", "method": "Quenched from the melt with the learned potential PET-MAD, and partly relaxed in r²SCAN with the channel's inner planes held. The barriers use this stack's line-up, HSE06 edges for the channel, and dielectric-dependent PBE0 edges for the vibrating glass. The channel is two mirrored halves, whose backs are capped with hydrogen and face each other across a gap.", "check_against_measurements": {"summary": "Barriers for holes were compared with 18 photoemission values from three groups, mostly of simple oxides on GaN. A change of insulator within one group's values was 0.63 eV off, against 1.03 eV for predicting no change, but among the metal oxides alone it was hardly better than predicting no change. Barriers for electrons failed the same check (1.6 eV off, no better than no change), and oxynitrides, the interface's own dipole and the other properties are unchecked.", "properties": {"barrier for holes": {"bar": "missed, with an error in a change of 0.63 eV, where 0.5 was allowed and predicting no change gives 1.03", "least_change_taken_as_resolved": "0.65 eV"}}, "failed": {"barrier for electrons": "an error in a change of 1.63 eV, against a bar of 0.50 and 1.60 for predicting no change"}}, "known_limit": "Against 12 measured cases on GaN and SiC, ten of this method's conduction edges were within about 0.8 eV, as often high as low. MgO's was about 3 eV too low, and that of an oxide of Al and Ti 1.5 eV too high. So a change in the barrier for electrons between insulators was no better than predicting none.", "caveats": ["By our own rule, a cell is partly crystallised if its cations' strongest Bragg peak is over half a perfect crystal's. Glassy ones have 0.15 to 0.4 of it, and some lie between.", "The hybrid's gaps of these glasses can miss those of real films by about 2 eV either way. Silica's is 9.9 eV against a measured 8.9 (Afanas'ev and Stesmans, 2000), and MgO's barriers on GaN are 2.3 eV for holes and 0.1 for electrons, against a measured 1.2 and 2.8 (Supardan and colleagues, 2019)."], "against_photoemission": "This very pair wasn't compared. In the check's ZrO₂ on GaN, the insulator's conduction edge over the channel's valence edge is 0.32 eV below one group's measured value, and the barrier for holes is 0.75 eV above one group's measured value. Nitrogen moves the valence edge, and this design may miss by another amount.", "quench_ps": 13.8, "partly_crystallised": false, "strongest_bragg_peak_of_the_cations": 0.279, "barriers_ev": {"electrons": 0.959, "holes": -0.174}, "r2scan_gap_at_one_k_point_ev": 1.836, "largest_force_left_ev_angstrom": 0.111, "structure_from_learned_potential": {"lattice_angstrom": [[9.567, 5.524, 0.0], [-9.567, 5.524, 0.0], [0.0, 0.0, 44.762]], "sites_fractional": [["Ga", 0.0068, 0.5042, 0.6286], ["Ga", 0.1701, 0.8372, 0.6294], ["Ga", 0.9978, 0.0018, 0.6279], ["Ga", 0.17, 0.3427, 0.6266], ["Ga", 0.335, 0.6712, 0.6281], ["Ga", 0.3299, 0.1678, 0.622], ["Ga", 0.5056, 0.5029, 0.6266], ["Ga", 0.6702, 0.8326, 0.6251], ["Ga", 0.5019, 0.9987, 0.6257], ["Ga", 0.6754, 0.339, 0.6244], ["Ga", 0.8338, 0.6683, 0.6258], ["Ga", 0.8362, 0.1674, 0.6268], ["N", 0.1691, 0.6712, 0.6131], ["N", 0.3345, 0.0007, 0.6123], ["N", 0.1634, 0.171, 0.6126], ["N", 0.3385, 0.5064, 0.6128], ["N", 0.5022, 0.8338, 0.6128], ["N", 0.5036, 0.3327, 0.6116], ["N", 0.6687, 0.6657, 0.611], ["N", 0.8355, 0.0029, 0.612], ["N", 0.6684, 0.1671, 0.6126], ["N", 0.8405, 0.5036, 0.6122], ["N", 0.003, 0.8371, 0.6136], ["N", 0.0023, 0.337, 0.6128], ["Ga", 0.1669, 0.6672, 0.5695], ["Ga", 0.3329, 0.9987, 0.5685], ["Ga", 0.1647, 0.1671, 0.5685], ["Ga", 0.3342, 0.5014, 0.5691], ["Ga", 0.4998, 0.8326, 0.5688], ["Ga", 0.5011, 0.3339, 0.568], ["Ga", 0.667, 0.6662, 0.5681], ["Ga", 0.834, 0.0006, 0.5686], ["Ga", 0.6669, 0.1664, 0.5686], ["Ga", 0.8352, 0.501, 0.5686], ["Ga", 0.0009, 0.8341, 0.5695], ["Ga", 0.0003, 0.3342, 0.5691], ["N", 0.0, 0.5, 0.5545], ["N", 0.1667, 0.8333, 0.5545], ["N", 0.0, 0.0, 0.5545], ["N", 0.1667, 0.3333, 0.5545], ["N", 0.3333, 0.6667, 0.5545], ["N", 0.3333, 0.1667, 0.5545], ["N", 0.5, 0.5, 0.5545], ["N", 0.6667, 0.8333, 0.5545], ["N", 0.5, 0.0, 0.5545], ["N", 0.6667, 0.3333, 0.5545], ["N", 0.8333, 0.6667, 0.5545], ["N", 0.8333, 0.1667, 0.5545], ["Ga", 0.0, 0.5, 0.5108], ["Ga", 0.1667, 0.8333, 0.5108], ["Ga", 0.0, 0.0, 0.5108], ["Ga", 0.1667, 0.3333, 0.5108], ["Ga", 0.3333, 0.6667, 0.5108], ["Ga", 0.3333, 0.1667, 0.5108], ["Ga", 0.5, 0.5, 0.5108], ["Ga", 0.6667, 0.8333, 0.5108], ["Ga", 0.5, 0.0, 0.5108], ["Ga", 0.6667, 0.3333, 0.5108], ["Ga", 0.8333, 0.6667, 0.5108], ["Ga", 0.8333, 0.1667, 0.5108], ["N", 0.1667, 0.6667, 0.4965], ["N", 0.3333, 1.0, 0.4965], ["N", 0.1667, 0.1667, 0.4965], ["N", 0.3333, 0.5, 0.4965], ["N", 0.5, 0.8333, 0.4965], ["N", 0.5, 0.3333, 0.4965], ["N", 0.6667, 0.6667, 0.4965], ["N", 0.8333, 1.0, 0.4965], ["N", 0.6667, 0.1667, 0.4965], ["N", 0.8333, 0.5, 0.4965], ["N", 0.0, 0.8333, 0.4965], ["N", 1.0, 0.3333, 0.4965], ["Ga", 0.1667, 0.6667, 0.4528], ["Ga", 0.3333, 1.0, 0.4528], ["Ga", 0.1667, 0.1667, 0.4528], ["Ga", 0.3333, 0.5, 0.4528], ["Ga", 0.5, 0.8333, 0.4528], ["Ga", 0.5, 0.3333, 0.4528], ["Ga", 0.6667, 0.6667, 0.4528], ["Ga", 0.8333, 1.0, 0.4528], ["Ga", 0.6667, 0.1667, 0.4528], ["Ga", 0.8333, 0.5, 0.4528], ["Ga", 0.0, 0.8333, 0.4528], ["Ga", 1.0, 0.3333, 0.4528], ["N", 0.0, 0.5, 0.4385], ["N", 0.1667, 0.8333, 0.4385], ["N", 0.0, 0.0, 0.4385], ["N", 0.1667, 0.3333, 0.4385], ["N", 0.3333, 0.6667, 0.4385], ["N", 0.3333, 0.1667, 0.4385], ["N", 0.5, 0.5, 0.4385], ["N", 0.6667, 0.8333, 0.4385], ["N", 0.5, 0.0, 0.4385], ["N", 0.6667, 0.3333, 0.4385], ["N", 0.8333, 0.6667, 0.4385], ["N", 0.8333, 0.1667, 0.4385], ["Ga", 0.0, 0.5, 0.3947], ["Ga", 0.1667, 0.8333, 0.3947], ["Ga", 0.0, 0.0, 0.3947], ["Ga", 0.1667, 0.3333, 0.3947], ["Ga", 0.3333, 0.6667, 0.3947], ["Ga", 0.3333, 0.1667, 0.3947], ["Ga", 0.5, 0.5, 0.3947], ["Ga", 0.6667, 0.8333, 0.3947], ["Ga", 0.5, 0.0, 0.3947], ["Ga", 0.6667, 0.3333, 0.3947], ["Ga", 0.8333, 0.6667, 0.3947], ["Ga", 0.8333, 0.1667, 0.3947], ["N", 0.1667, 0.6667, 0.3804], ["N", 0.3333, 1.0, 0.3804], ["N", 0.1667, 0.1667, 0.3804], ["N", 0.3333, 0.5, 0.3804], ["N", 0.5, 0.8333, 0.3804], ["N", 0.5, 0.3333, 0.3804], ["N", 0.6667, 0.6667, 0.3804], ["N", 0.8333, 1.0, 0.3804], ["N", 0.6667, 0.1667, 0.3804], ["N", 0.8333, 0.5, 0.3804], ["N", 0.0, 0.8333, 0.3804], ["N", 1.0, 0.3333, 0.3804], ["H", 0.3333, 1.0, 0.3576], ["H", 0.1667, 0.1667, 0.3576], ["H", 0.3333, 0.5, 0.3576], ["H", 0.5, 0.8333, 0.3576], ["H", 0.6667, 0.6667, 0.3576], ["H", 0.6667, 0.1667, 0.3576], ["H", 0.8333, 0.5, 0.3576], ["H", 0.0, 0.8333, 0.3576], ["H", 1.0, 0.3333, 0.3576], ["Ga", 0.9985, 0.4949, 0.0038], ["Ga", 0.1626, 0.8333, 0.9979], ["Ga", 0.9989, 0.0001, 0.9999], ["Ga", 0.1652, 0.3317, 0.0007], ["Ga", 0.3318, 0.6661, 0.0076], ["Ga", 0.3311, 0.1649, 0.9971], ["Ga", 0.4981, 0.4989, 0.9983], ["Ga", 0.6684, 0.8347, 0.9991], ["Ga", 0.4945, 0.0002, 0.0002], ["Ga", 0.6635, 0.3351, 0.0003], ["Ga", 0.8277, 0.6687, 0.0025], ["Ga", 0.834, 0.1668, 0.0002], ["N", 0.1653, 0.6681, 0.0148], ["N", 0.3274, 0.9983, 0.0136], ["N", 0.1679, 0.1664, 0.0137], ["N", 0.3341, 0.5, 0.0144], ["N", 0.5001, 0.8345, 0.0135], ["N", 0.4943, 0.3321, 0.0135], ["N", 0.6598, 0.6652, 0.0144], ["N", 0.8311, 0.9996, 0.0149], ["N", 0.6649, 0.1666, 0.0141], ["N", 0.8318, 0.5012, 0.0147], ["N", 0.9981, 0.8328, 0.0146], ["N", 0.9991, 0.3304, 0.0161], ["Ga", 0.1654, 0.6678, 0.0591], ["Ga", 0.3322, 0.0003, 0.0574], ["Ga", 0.1673, 0.166, 0.0575], ["Ga", 0.3339, 0.4982, 0.0588], ["Ga", 0.5024, 0.8356, 0.0585], ["Ga", 0.4986, 0.3326, 0.0574], ["Ga", 0.6652, 0.6664, 0.0581], ["Ga", 0.8336, 0.0002, 0.058], ["Ga", 0.6671, 0.167, 0.0578], ["Ga", 0.8322, 0.4997, 0.0585], ["Ga", 0.0003, 0.8339, 0.058], ["Ga", 0.9996, 0.3319, 0.059], ["N", 0.0, 0.5, 0.0723], ["N", 0.1667, 0.8333, 0.0723], ["N", 0.0, 0.0, 0.0723], ["N", 0.1667, 0.3333, 0.0723], ["N", 0.3333, 0.6667, 0.0723], ["N", 0.3333, 0.1667, 0.0723], ["N", 0.5, 0.5, 0.0723], ["N", 0.6667, 0.8333, 0.0723], ["N", 0.5, 0.0, 0.0723], ["N", 0.6667, 0.3333, 0.0723], ["N", 0.8333, 0.6667, 0.0723], ["N", 0.8333, 0.1667, 0.0723], ["Ga", 0.0, 0.5, 0.116], ["Ga", 0.1667, 0.8333, 0.116], ["Ga", 0.0, 0.0, 0.116], ["Ga", 0.1667, 0.3333, 0.116], ["Ga", 0.3333, 0.6667, 0.116], ["Ga", 0.3333, 0.1667, 0.116], ["Ga", 0.5, 0.5, 0.116], ["Ga", 0.6667, 0.8333, 0.116], ["Ga", 0.5, 0.0, 0.116], ["Ga", 0.6667, 0.3333, 0.116], ["Ga", 0.8333, 0.6667, 0.116], ["Ga", 0.8333, 0.1667, 0.116], ["N", 0.1667, 0.6667, 0.1303], ["N", 0.3333, 1.0, 0.1303], ["N", 0.1667, 0.1667, 0.1303], ["N", 0.3333, 0.5, 0.1303], ["N", 0.5, 0.8333, 0.1303], ["N", 0.5, 0.3333, 0.1303], ["N", 0.6667, 0.6667, 0.1303], ["N", 0.8333, 1.0, 0.1303], ["N", 0.6667, 0.1667, 0.1303], ["N", 0.8333, 0.5, 0.1303], ["N", 0.0, 0.8333, 0.1303], ["N", 1.0, 0.3333, 0.1303], ["Ga", 0.1667, 0.6667, 0.1741], ["Ga", 0.3333, 1.0, 0.1741], ["Ga", 0.1667, 0.1667, 0.1741], ["Ga", 0.3333, 0.5, 0.1741], ["Ga", 0.5, 0.8333, 0.1741], ["Ga", 0.5, 0.3333, 0.1741], ["Ga", 0.6667, 0.6667, 0.1741], ["Ga", 0.8333, 1.0, 0.1741], ["Ga", 0.6667, 0.1667, 0.1741], ["Ga", 0.8333, 0.5, 0.1741], ["Ga", 0.0, 0.8333, 0.1741], ["Ga", 1.0, 0.3333, 0.1741], ["N", 0.0, 0.5, 0.1884], ["N", 0.1667, 0.8333, 0.1884], ["N", 0.0, 0.0, 0.1884], ["N", 0.1667, 0.3333, 0.1884], ["N", 0.3333, 0.6667, 0.1884], ["N", 0.3333, 0.1667, 0.1884], ["N", 0.5, 0.5, 0.1884], ["N", 0.6667, 0.8333, 0.1884], ["N", 0.5, 0.0, 0.1884], ["N", 0.6667, 0.3333, 0.1884], ["N", 0.8333, 0.6667, 0.1884], ["N", 0.8333, 0.1667, 0.1884], ["Ga", 0.0, 0.5, 0.2321], ["Ga", 0.1667, 0.8333, 0.2321], ["Ga", 0.0, 0.0, 0.2321], ["Ga", 0.1667, 0.3333, 0.2321], ["Ga", 0.3333, 0.6667, 0.2321], ["Ga", 0.3333, 0.1667, 0.2321], ["Ga", 0.5, 0.5, 0.2321], ["Ga", 0.6667, 0.8333, 0.2321], ["Ga", 0.5, 0.0, 0.2321], ["Ga", 0.6667, 0.3333, 0.2321], ["Ga", 0.8333, 0.6667, 0.2321], ["Ga", 0.8333, 0.1667, 0.2321], ["N", 0.1667, 0.6667, 0.2464], ["N", 0.3333, 1.0, 0.2464], ["N", 0.1667, 0.1667, 0.2464], ["N", 0.3333, 0.5, 0.2464], ["N", 0.5, 0.8333, 0.2464], ["N", 0.5, 0.3333, 0.2464], ["N", 0.6667, 0.6667, 0.2464], ["N", 0.8333, 1.0, 0.2464], ["N", 0.6667, 0.1667, 0.2464], ["N", 0.8333, 0.5, 0.2464], ["N", 0.0, 0.8333, 0.2464], ["N", 1.0, 0.3333, 0.2464], ["H", 0.3333, 1.0, 0.2692], ["H", 0.1667, 0.1667, 0.2692], ["H", 0.3333, 0.5, 0.2692], ["H", 0.5, 0.8333, 0.2692], ["H", 0.6667, 0.6667, 0.2692], ["H", 0.6667, 0.1667, 0.2692], ["H", 0.8333, 0.5, 0.2692], ["H", 0.0, 0.8333, 0.2692], ["H", 1.0, 0.3333, 0.2692], ["O", 0.9961, 0.1818, 0.908], ["Zr", 0.6535, 0.1621, 0.9408], ["Zr", 0.2441, 0.9789, 0.9267], ["O", 0.4897, 0.0011, 0.6681], ["Zr", 0.4672, 0.3347, 0.9248], ["O", 0.3331, 0.1596, 0.9541], ["O", 0.1624, 0.4937, 0.9051], ["Hf", 0.8649, 0.9217, 0.8163], ["O", 0.6973, 0.8211, 0.6643], ["O", 0.3478, 0.0362, 0.711], ["O", 0.9824, 0.6744, 0.9011], ["O", 0.3662, 0.4724, 0.7245], ["Hf", 0.874, 0.6997, 0.7527], ["N", 0.6675, 0.0146, 0.9055], ["Zr", 0.6775, 0.8755, 0.8741], ["N", 0.8478, 0.5187, 0.723], ["O", 0.404, 0.5154, 0.837], ["Zr", 0.1101, 0.1713, 0.8739], ["O", 0.3576, 0.7017, 0.8007], ["O", 0.3241, 0.6878, 0.6697], ["O", 0.5873, 0.103, 0.7841], ["N", 0.1394, 0.8136, 0.9556], ["Zr", 0.1984, 0.013, 0.8026], ["Zr", 0.6588, 0.6559, 0.929], ["O", 0.2238, 0.5927, 0.8535], ["N", 0.8221, 0.7331, 0.8435], ["Zr", 0.1892, 0.5214, 0.7004], ["Hf", 0.8738, 0.5818, 0.8258], ["O", 0.6897, 0.3366, 0.6683], ["O", 0.1201, 0.5511, 0.7832], ["N", 0.6512, 0.179, 0.8469], ["Hf", 0.8471, 0.0066, 0.935], ["O", 0.3515, 0.1796, 0.8263], ["O", 0.5058, 0.5454, 0.7773], ["O", 0.1014, 0.3159, 0.8418], ["O", 0.1465, 0.6905, 0.7234], ["Zr", 0.4828, 0.1357, 0.749], ["O", 0.4039, 0.9167, 0.7474], ["O", 0.3511, 0.6833, 0.7265], ["N", 0.9817, 0.8397, 0.7183], ["N", 0.1745, 0.8483, 0.6723], ["Hf", 0.0241, 0.3455, 0.9354], ["N", 0.4913, 0.87, 0.8549], ["N", 0.8958, 0.4233, 0.8464], ["O", 0.7584, 0.0268, 0.8007], ["N", 0.021, 0.3647, 0.725], ["O", 0.6265, 0.8852, 0.7175], ["Hf", 0.7014, 0.0323, 0.752], ["Hf", 0.2333, 0.4885, 0.8123], ["O", 0.1988, 0.3813, 0.6688], ["Hf", 0.2786, 0.8057, 0.8493], ["O", 0.5211, 0.669, 0.897], ["N", 0.6538, 0.4468, 0.836], ["Hf", 0.7081, 0.3719, 0.8791], ["Zr", 0.6722, 0.5117, 0.6977], ["O", 0.001, 0.4924, 0.9621], ["O", 0.8754, 0.3986, 0.9074], ["O", 0.0238, 0.0467, 0.7864], ["Zr", 0.856, 0.3233, 0.6939], ["Zr", 0.4957, 0.1827, 0.6818], ["O", 0.6389, 0.7956, 0.8285], ["Hf", 0.002, 0.6724, 0.6918], ["Hf", 0.3392, 0.3444, 0.6896], ["N", 0.8651, 0.0444, 0.8536], ["Zr", 0.0425, 0.2024, 0.7565], ["N", 0.0149, 0.504, 0.6718], ["Hf", 0.0377, 0.5406, 0.8772], ["Hf", 0.3389, 0.5158, 0.8813], ["O", 0.6658, 0.1713, 0.7243], ["Zr", 0.8047, 0.8783, 0.6999], ["Zr", 0.1419, 0.0012, 0.6976], ["O", 0.8099, 0.8391, 0.9044], ["O", 0.3155, 0.1683, 0.6651], ["Zr", 0.9433, 0.4349, 0.7604], ["N", 0.514, 0.4725, 0.6674], ["N", 0.3052, 0.9189, 0.888], ["O", 0.8311, 0.6454, 0.6674], ["O", 0.6852, 0.8338, 0.9578], ["N", 0.6978, 0.6774, 0.724], ["N", 0.3076, 0.3249, 0.8936], ["Zr", 0.6082, 0.6043, 0.8185], ["O", 0.5541, 0.3224, 0.775], ["O", 0.2252, 0.3493, 0.7804], ["Zr", 0.8607, 0.21, 0.8303], ["O", 0.3029, 0.1283, 0.7662], ["O", 0.8139, 0.6593, 0.9603], ["O", 0.0845, 0.8146, 0.7761], ["O", 0.1061, 0.004, 0.8997], ["N", 0.8402, 0.1745, 0.9575], ["O", 0.8403, 0.1782, 0.6677], ["Zr", 0.241, 0.7652, 0.7715], ["Zr", 0.3505, 0.8471, 0.6994], ["N", 0.3221, 0.9154, 0.8093], ["N", 0.5472, 0.2116, 0.905], ["O", 0.1854, 0.1935, 0.7222], ["O", 0.8754, 0.0479, 0.7338], ["O", 0.072, 0.991, 0.8407], ["N", 0.0611, 0.713, 0.8484], ["O", 0.1677, 0.3566, 0.9609], ["O", 0.5034, 0.5009, 0.9562], ["O", 0.647, 0.3263, 0.9595], ["O", 0.996, 0.0023, 0.6699], ["Hf", 0.526, 0.0402, 0.8805], ["O", 0.8643, 0.5463, 0.7825], ["Zr", 0.533, 0.9072, 0.81], ["Zr", 0.3919, 0.3487, 0.758], ["Zr", 0.547, 0.2445, 0.8169], ["N", 0.9166, 0.2634, 0.7821], ["O", 0.9891, 0.0032, 0.9596], ["O", 0.5846, 0.8395, 0.7713], ["Zr", 0.5262, 0.6881, 0.741], ["Hf", 0.9846, 0.8259, 0.872], ["N", 0.6506, 0.4954, 0.9052], ["Hf", 0.9653, 0.6355, 0.9435], ["N", 0.4938, 0.3091, 0.7173], ["O", 0.4874, 0.0075, 0.9592], ["O", 0.782, 0.7445, 0.7864]]}, "structure_after_r2scan": {"lattice_angstrom": [[9.567, 5.524, 0.0], [-9.567, 5.524, 0.0], [0.0, 0.0, 44.762]], "sites_fractional": [["Ga", 0.0065, 0.5035, 0.6288], ["Ga", 0.1698, 0.8377, 0.6295], ["Ga", 0.998, 0.0019, 0.6284], ["Ga", 0.1695, 0.3416, 0.6271], ["Ga", 0.3343, 0.6704, 0.6284], ["Ga", 0.3326, 0.1678, 0.623], ["Ga", 0.505, 0.5034, 0.6271], ["Ga", 0.6707, 0.8331, 0.6251], ["Ga", 0.5012, 0.9981, 0.6257], ["Ga", 0.674, 0.3387, 0.6245], ["Ga", 0.8336, 0.6683, 0.6259], ["Ga", 0.8357, 0.1674, 0.6269], ["N", 0.1694, 0.6711, 0.6131], ["N", 0.3348, 0.0007, 0.612], ["N", 0.1653, 0.1709, 0.6131], ["N", 0.3374, 0.5058, 0.6129], ["N", 0.502, 0.8331, 0.6128], ["N", 0.5037, 0.3337, 0.6116], ["N", 0.6688, 0.6659, 0.611], ["N", 0.8363, 0.0036, 0.612], ["N", 0.6678, 0.1671, 0.6125], ["N", 0.8401, 0.5033, 0.6123], ["N", 0.0023, 0.8374, 0.6135], ["N", 0.0025, 0.3365, 0.6128], ["Ga", 0.1669, 0.6673, 0.5697], ["Ga", 0.3328, 0.9988, 0.5686], ["Ga", 0.1651, 0.1672, 0.569], ["Ga", 0.3341, 0.5014, 0.5693], ["Ga", 0.4997, 0.8325, 0.569], ["Ga", 0.501, 0.3341, 0.5683], ["Ga", 0.6669, 0.6661, 0.5683], ["Ga", 0.8344, 0.0008, 0.5688], ["Ga", 0.6669, 0.1665, 0.5688], ["Ga", 0.8353, 0.501, 0.5688], ["Ga", 0.0008, 0.8342, 0.5696], ["Ga", 0.0005, 0.3343, 0.5693], ["N", 0.0, 0.5, 0.5545], ["N", 0.1667, 0.8333, 0.5545], ["N", 0.0, 0.0, 0.5545], ["N", 0.1667, 0.3333, 0.5545], ["N", 0.3333, 0.6667, 0.5545], ["N", 0.3333, 0.1667, 0.5545], ["N", 0.5, 0.5, 0.5545], ["N", 0.6667, 0.8333, 0.5545], ["N", 0.5, 0.0, 0.5545], ["N", 0.6667, 0.3333, 0.5545], ["N", 0.8333, 0.6667, 0.5545], ["N", 0.8333, 0.1667, 0.5545], ["Ga", 0.0, 0.5, 0.5108], ["Ga", 0.1667, 0.8333, 0.5108], ["Ga", 0.0, 0.0, 0.5108], ["Ga", 0.1667, 0.3333, 0.5108], ["Ga", 0.3333, 0.6667, 0.5108], ["Ga", 0.3333, 0.1667, 0.5108], ["Ga", 0.5, 0.5, 0.5108], ["Ga", 0.6667, 0.8333, 0.5108], ["Ga", 0.5, 0.0, 0.5108], ["Ga", 0.6667, 0.3333, 0.5108], ["Ga", 0.8333, 0.6667, 0.5108], ["Ga", 0.8333, 0.1667, 0.5108], ["N", 0.1667, 0.6667, 0.4965], ["N", 0.3333, 1.0, 0.4965], ["N", 0.1667, 0.1667, 0.4965], ["N", 0.3333, 0.5, 0.4965], ["N", 0.5, 0.8333, 0.4965], ["N", 0.5, 0.3333, 0.4965], ["N", 0.6667, 0.6667, 0.4965], ["N", 0.8333, 1.0, 0.4965], ["N", 0.6667, 0.1667, 0.4965], ["N", 0.8333, 0.5, 0.4965], ["N", 0.0, 0.8333, 0.4965], ["N", 1.0, 0.3333, 0.4965], ["Ga", 0.1667, 0.6667, 0.4528], ["Ga", 0.3333, 1.0, 0.4528], ["Ga", 0.1667, 0.1667, 0.4528], ["Ga", 0.3333, 0.5, 0.4528], ["Ga", 0.5, 0.8333, 0.4528], ["Ga", 0.5, 0.3333, 0.4528], ["Ga", 0.6667, 0.6667, 0.4528], ["Ga", 0.8333, 1.0, 0.4528], ["Ga", 0.6667, 0.1667, 0.4528], ["Ga", 0.8333, 0.5, 0.4528], ["Ga", 0.0, 0.8333, 0.4528], ["Ga", 1.0, 0.3333, 0.4528], ["N", 0.0, 0.5, 0.4385], ["N", 0.1667, 0.8333, 0.4385], ["N", 0.0, 0.0, 0.4385], ["N", 0.1667, 0.3333, 0.4385], ["N", 0.3333, 0.6667, 0.4385], ["N", 0.3333, 0.1667, 0.4385], ["N", 0.5, 0.5, 0.4385], ["N", 0.6667, 0.8333, 0.4385], ["N", 0.5, 0.0, 0.4385], ["N", 0.6667, 0.3333, 0.4385], ["N", 0.8333, 0.6667, 0.4385], ["N", 0.8333, 0.1667, 0.4385], ["Ga", 0.0, 0.5, 0.3947], ["Ga", 0.1667, 0.8333, 0.3947], ["Ga", 0.0, 0.0, 0.3947], ["Ga", 0.1667, 0.3333, 0.3947], ["Ga", 0.3333, 0.6667, 0.3947], ["Ga", 0.3333, 0.1667, 0.3947], ["Ga", 0.5, 0.5, 0.3947], ["Ga", 0.6667, 0.8333, 0.3947], ["Ga", 0.5, 0.0, 0.3947], ["Ga", 0.6667, 0.3333, 0.3947], ["Ga", 0.8333, 0.6667, 0.3947], ["Ga", 0.8333, 0.1667, 0.3947], ["N", 0.1667, 0.6667, 0.3804], ["N", 0.3333, 1.0, 0.3804], ["N", 0.1667, 0.1667, 0.3804], ["N", 0.3333, 0.5, 0.3804], ["N", 0.5, 0.8333, 0.3804], ["N", 0.5, 0.3333, 0.3804], ["N", 0.6667, 0.6667, 0.3804], ["N", 0.8333, 1.0, 0.3804], ["N", 0.6667, 0.1667, 0.3804], ["N", 0.8333, 0.5, 0.3804], ["N", 0.0, 0.8333, 0.3804], ["N", 1.0, 0.3333, 0.3804], ["H", 0.3333, 1.0, 0.3576], ["H", 0.1667, 0.1667, 0.3576], ["H", 0.3333, 0.5, 0.3576], ["H", 0.5, 0.8333, 0.3576], ["H", 0.6667, 0.6667, 0.3576], ["H", 0.6667, 0.1667, 0.3576], ["H", 0.8333, 0.5, 0.3576], ["H", 0.0, 0.8333, 0.3576], ["H", 1.0, 0.3333, 0.3576], ["Ga", 0.9991, 0.494, 0.0036], ["Ga", 0.1587, 0.828, 0.9966], ["Ga", 0.9986, 0.9987, 0.9997], ["Ga", 0.165, 0.3301, 0.0005], ["Ga", 0.3318, 0.6649, 0.0071], ["Ga", 0.3299, 0.1613, 0.9963], ["Ga", 0.4977, 0.4962, 0.9981], ["Ga", 0.6684, 0.8335, 0.9989], ["Ga", 0.4944, 0.9985, 0.0006], ["Ga", 0.6649, 0.3334, 0.0004], ["Ga", 0.8281, 0.6676, 0.0017], ["Ga", 0.8336, 0.1655, 0.9996], ["N", 0.1657, 0.6665, 0.0148], ["N", 0.3251, 0.9949, 0.0132], ["N", 0.1683, 0.165, 0.0136], ["N", 0.3341, 0.4986, 0.0143], ["N", 0.5002, 0.8327, 0.0138], ["N", 0.4941, 0.3293, 0.0132], ["N", 0.6598, 0.6634, 0.0143], ["N", 0.8314, 0.9985, 0.0147], ["N", 0.665, 0.165, 0.0146], ["N", 0.8328, 0.5009, 0.0148], ["N", 0.9972, 0.8315, 0.0145], ["N", 0.9992, 0.329, 0.016], ["Ga", 0.1655, 0.668, 0.0588], ["Ga", 0.3314, 0.9998, 0.057], ["Ga", 0.1674, 0.1658, 0.0572], ["Ga", 0.3338, 0.4981, 0.0585], ["Ga", 0.5023, 0.8353, 0.0584], ["Ga", 0.4983, 0.332, 0.0571], ["Ga", 0.6654, 0.6662, 0.0578], ["Ga", 0.8336, 0.0002, 0.0577], ["Ga", 0.6672, 0.1669, 0.0578], ["Ga", 0.8324, 0.5, 0.0583], ["Ga", 0.0001, 0.8337, 0.0577], ["Ga", 0.9995, 0.3316, 0.0587], ["N", 0.0, 0.5, 0.0723], ["N", 0.1667, 0.8333, 0.0723], ["N", 0.0, 0.0, 0.0723], ["N", 0.1667, 0.3333, 0.0723], ["N", 0.3333, 0.6667, 0.0723], ["N", 0.3333, 0.1667, 0.0723], ["N", 0.5, 0.5, 0.0723], ["N", 0.6667, 0.8333, 0.0723], ["N", 0.5, 0.0, 0.0723], ["N", 0.6667, 0.3333, 0.0723], ["N", 0.8333, 0.6667, 0.0723], ["N", 0.8333, 0.1667, 0.0723], ["Ga", 0.0, 0.5, 0.116], ["Ga", 0.1667, 0.8333, 0.116], ["Ga", 0.0, 0.0, 0.116], ["Ga", 0.1667, 0.3333, 0.116], ["Ga", 0.3333, 0.6667, 0.116], ["Ga", 0.3333, 0.1667, 0.116], ["Ga", 0.5, 0.5, 0.116], ["Ga", 0.6667, 0.8333, 0.116], ["Ga", 0.5, 0.0, 0.116], ["Ga", 0.6667, 0.3333, 0.116], ["Ga", 0.8333, 0.6667, 0.116], ["Ga", 0.8333, 0.1667, 0.116], ["N", 0.1667, 0.6667, 0.1303], ["N", 0.3333, 1.0, 0.1303], ["N", 0.1667, 0.1667, 0.1303], ["N", 0.3333, 0.5, 0.1303], ["N", 0.5, 0.8333, 0.1303], ["N", 0.5, 0.3333, 0.1303], ["N", 0.6667, 0.6667, 0.1303], ["N", 0.8333, 1.0, 0.1303], ["N", 0.6667, 0.1667, 0.1303], ["N", 0.8333, 0.5, 0.1303], ["N", 0.0, 0.8333, 0.1303], ["N", 1.0, 0.3333, 0.1303], ["Ga", 0.1667, 0.6667, 0.1741], ["Ga", 0.3333, 1.0, 0.1741], ["Ga", 0.1667, 0.1667, 0.1741], ["Ga", 0.3333, 0.5, 0.1741], ["Ga", 0.5, 0.8333, 0.1741], ["Ga", 0.5, 0.3333, 0.1741], ["Ga", 0.6667, 0.6667, 0.1741], ["Ga", 0.8333, 1.0, 0.1741], ["Ga", 0.6667, 0.1667, 0.1741], ["Ga", 0.8333, 0.5, 0.1741], ["Ga", 0.0, 0.8333, 0.1741], ["Ga", 1.0, 0.3333, 0.1741], ["N", 0.0, 0.5, 0.1884], ["N", 0.1667, 0.8333, 0.1884], ["N", 0.0, 0.0, 0.1884], ["N", 0.1667, 0.3333, 0.1884], ["N", 0.3333, 0.6667, 0.1884], ["N", 0.3333, 0.1667, 0.1884], ["N", 0.5, 0.5, 0.1884], ["N", 0.6667, 0.8333, 0.1884], ["N", 0.5, 0.0, 0.1884], ["N", 0.6667, 0.3333, 0.1884], ["N", 0.8333, 0.6667, 0.1884], ["N", 0.8333, 0.1667, 0.1884], ["Ga", 0.0, 0.5, 0.2321], ["Ga", 0.1667, 0.8333, 0.2321], ["Ga", 0.0, 0.0, 0.2321], ["Ga", 0.1667, 0.3333, 0.2321], ["Ga", 0.3333, 0.6667, 0.2321], ["Ga", 0.3333, 0.1667, 0.2321], ["Ga", 0.5, 0.5, 0.2321], ["Ga", 0.6667, 0.8333, 0.2321], ["Ga", 0.5, 0.0, 0.2321], ["Ga", 0.6667, 0.3333, 0.2321], ["Ga", 0.8333, 0.6667, 0.2321], ["Ga", 0.8333, 0.1667, 0.2321], ["N", 0.1667, 0.6667, 0.2464], ["N", 0.3333, 1.0, 0.2464], ["N", 0.1667, 0.1667, 0.2464], ["N", 0.3333, 0.5, 0.2464], ["N", 0.5, 0.8333, 0.2464], ["N", 0.5, 0.3333, 0.2464], ["N", 0.6667, 0.6667, 0.2464], ["N", 0.8333, 1.0, 0.2464], ["N", 0.6667, 0.1667, 0.2464], ["N", 0.8333, 0.5, 0.2464], ["N", 0.0, 0.8333, 0.2464], ["N", 1.0, 0.3333, 0.2464], ["H", 0.3333, 1.0, 0.2692], ["H", 0.1667, 0.1667, 0.2692], ["H", 0.3333, 0.5, 0.2692], ["H", 0.5, 0.8333, 0.2692], ["H", 0.6667, 0.6667, 0.2692], ["H", 0.6667, 0.1667, 0.2692], ["H", 0.8333, 0.5, 0.2692], ["H", 0.0, 0.8333, 0.2692], ["H", 1.0, 0.3333, 0.2692], ["O", 0.9923, 0.1802, 0.9079], ["Zr", 0.6536, 0.1588, 0.9406], ["Zr", 0.2252, 0.9644, 0.9264], ["O", 0.4882, 0.9952, 0.6677], ["Zr", 0.4567, 0.3277, 0.9238], ["O", 0.3291, 0.15, 0.9537], ["O", 0.1595, 0.4906, 0.9042], ["Hf", 0.8591, 0.9176, 0.8156], ["O", 0.7036, 0.8269, 0.664], ["O", 0.347, 0.0291, 0.7119], ["O", 0.9877, 0.6829, 0.9011], ["O", 0.3626, 0.4698, 0.7239], ["Hf", 0.8737, 0.6956, 0.7525], ["N", 0.6661, 0.0137, 0.9054], ["Zr", 0.6731, 0.8723, 0.8742], ["N", 0.8491, 0.519, 0.7226], ["O", 0.4, 0.5119, 0.8369], ["Zr", 0.1011, 0.1648, 0.8729], ["O", 0.362, 0.6972, 0.7987], ["O", 0.3252, 0.6847, 0.6701], ["O", 0.591, 0.1055, 0.7835], ["N", 0.1242, 0.796, 0.9551], ["Zr", 0.1922, 0.0045, 0.8019], ["Zr", 0.6513, 0.6525, 0.9292], ["O", 0.2231, 0.5954, 0.8525], ["N", 0.8129, 0.7256, 0.8445], ["Zr", 0.1919, 0.5183, 0.7012], ["Hf", 0.8693, 0.5793, 0.8252], ["O", 0.6887, 0.338, 0.6679], ["O", 0.1184, 0.5511, 0.7838], ["N", 0.6516, 0.1785, 0.8469], ["Hf", 0.8498, 0.0046, 0.9344], ["O", 0.3451, 0.1672, 0.8267], ["O", 0.5018, 0.5415, 0.7772], ["O", 0.0999, 0.3165, 0.8424], ["O", 0.1526, 0.6967, 0.7223], ["Zr", 0.4769, 0.1335, 0.7503], ["O", 0.4192, 0.9178, 0.7478], ["O", 0.3473, 0.6789, 0.7284], ["N", 0.9823, 0.8394, 0.7182], ["N", 0.1738, 0.8491, 0.6719], ["Hf", 0.0277, 0.3449, 0.9352], ["N", 0.4889, 0.8698, 0.8546], ["N", 0.8934, 0.4245, 0.8472], ["O", 0.7557, 0.026, 0.8019], ["N", 0.0203, 0.3641, 0.7251], ["O", 0.6159, 0.8775, 0.7162], ["Hf", 0.6869, 0.0239, 0.7501], ["Hf", 0.2305, 0.4871, 0.8119], ["O", 0.1975, 0.3767, 0.669], ["Hf", 0.2764, 0.8081, 0.8491], ["O", 0.5138, 0.6639, 0.8974], ["N", 0.65, 0.4426, 0.8362], ["Hf", 0.7062, 0.3754, 0.8798], ["Zr", 0.6723, 0.5133, 0.6972], ["O", 0.0037, 0.4878, 0.9625], ["O", 0.8794, 0.4162, 0.9093], ["O", 0.0161, 0.0377, 0.7852], ["Zr", 0.8591, 0.3259, 0.6939], ["Zr", 0.5063, 0.1773, 0.6846], ["O", 0.6355, 0.7927, 0.8289], ["Hf", 0.0049, 0.6738, 0.6915], ["Hf", 0.3418, 0.3419, 0.6892], ["N", 0.865, 0.0424, 0.854], ["Zr", 0.0374, 0.1971, 0.7564], ["N", 0.0161, 0.5034, 0.6719], ["Hf", 0.0391, 0.5453, 0.8765], ["Hf", 0.334, 0.512, 0.8805], ["O", 0.6519, 0.1656, 0.7216], ["Zr", 0.8064, 0.8804, 0.6999], ["Zr", 0.1444, 0.0008, 0.6981], ["O", 0.8016, 0.8342, 0.9048], ["O", 0.3285, 0.1695, 0.6655], ["Zr", 0.942, 0.4315, 0.7611], ["N", 0.5143, 0.4817, 0.6679], ["N", 0.3011, 0.9188, 0.8883], ["O", 0.8328, 0.6464, 0.6672], ["O", 0.6854, 0.833, 0.9581], ["N", 0.7007, 0.6788, 0.7242], ["N", 0.3041, 0.3218, 0.8931], ["Zr", 0.6033, 0.5987, 0.8192], ["O", 0.5428, 0.3165, 0.7759], ["O", 0.2199, 0.3445, 0.7805], ["Zr", 0.8571, 0.2078, 0.8308], ["O", 0.2954, 0.1218, 0.766], ["O", 0.8082, 0.6532, 0.96], ["O", 0.0841, 0.8062, 0.7758], ["O", 0.095, 0.9999, 0.8994], ["N", 0.8405, 0.1718, 0.9571], ["O", 0.838, 0.1791, 0.6676], ["Zr", 0.2451, 0.7616, 0.7705], ["Zr", 0.3558, 0.8439, 0.7], ["N", 0.3232, 0.9113, 0.8081], ["N", 0.5478, 0.2128, 0.9051], ["O", 0.1866, 0.1941, 0.7227], ["O", 0.866, 0.048, 0.7329], ["O", 0.0646, 0.9858, 0.8396], ["N", 0.0588, 0.7136, 0.8473], ["O", 0.1683, 0.3508, 0.9606], ["O", 0.4978, 0.4939, 0.9562], ["O", 0.6618, 0.3294, 0.9599], ["O", 0.0005, 0.0063, 0.6702], ["Hf", 0.5252, 0.0407, 0.8805], ["O", 0.8569, 0.5359, 0.7822], ["Zr", 0.5328, 0.9027, 0.8093], ["Zr", 0.3849, 0.3456, 0.7577], ["Zr", 0.5421, 0.2398, 0.8175], ["N", 0.918, 0.2618, 0.7827], ["O", 0.9912, 0.0005, 0.9594], ["O", 0.5967, 0.837, 0.7712], ["Zr", 0.5256, 0.6826, 0.7414], ["Hf", 0.9799, 0.8226, 0.8711], ["N", 0.6459, 0.4925, 0.9057], ["Hf", 0.9453, 0.6112, 0.9416], ["N", 0.4919, 0.3087, 0.7173], ["O", 0.4925, 0.0051, 0.96], ["O", 0.7826, 0.7335, 0.788]]}, "definitions": "The barrier for holes is the channel's valence edge less the insulator's, and that for electrons is the insulator's conduction edge less the channel's. By our own rule, the glass's valence edge passes over one filled level for every 20 anions, which in oxides usually puts it 0.2 to 0.7 eV under the highest, and with nitrogen can put it further. Its conduction edge passes over up to as many empty levels that are spread over fewer than ten atoms.", "run_times": ["r²SCAN and HSE06 on the channel's crystal (4 atoms): 11 s on 16 vCPUs (Intel Xeon).", "melt, quench and vibrations of the glass with PET-MAD, 6 runs (104 atoms): 1,977 to 2,547 s each on 4 vCPUs (AMD EPYC).", "r²SCAN relaxation of the glass in the DFT code, 6 runs (104 atoms): 116 to 1,051 s each on 16 vCPUs (AMD EPYC, Intel Xeon).", "levels of the glass in the DFT code, once with HSE06 and twice with dielectric-dependent PBE0, 6 runs (104 atoms): 361 to 613 s each on 16 vCPUs (AMD EPYC, Intel Xeon).", "melt and quench of the insulator on the channel with PET-MAD, 10 runs (285 atoms): 1,681 to 1,999 s each on 16 vCPUs (AMD EPYC).", "r²SCAN relaxation of the stack in the DFT code, 10 runs (375 atoms): 446 to 1,885 s each on 16 vCPUs (AMD EPYC, Intel Xeon)."]}